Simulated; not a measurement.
{"formula": "Ag2V2O7", "space_group": "C2/c", "property": "refractive index and optical absorption", "method": {"name": "r²SCAN by independent particles, moved to HSE06's gap, without excitons, local fields, phonons or spin–orbit coupling", "program": "dft", "known_error": "We have no test on magnets, and in our tests on 54 other crystals with direct gaps over 1.2 eV, it missed the refractive index measured below the gap by 3% on average."}, "notes": ["The onsets share the error of HSE06's gap. We have no test on such magnets, and in our tests on 44 magnetic insulators of 3d metals HSE06 missed the measured gap by 0.7 eV on average.", "Coordinates of k are in the reciprocal axes of the conventional cell.", "The remaining notes are on the crystal's structure and ground state.", "r²SCAN can choose the wrong magnetic order, or give one to a crystal that really has none."], "caution": "Some of these results are doubtful; see the notes after them.", "values": {"refractive_index_at_long_wavelengths": 2.48, "electronic_permittivity": 6.3, "refractive_index_at_589_nm": 4.19, "refractive_index_at_589_nm_by_polarisation": {"perpendicular to the bc plane": 2.16, "along b": 5.94, "along c": 4.47}, "birefringence_at_long_wavelengths": 0.941, "birefringence_at_589_nm": 3.784, "abbe_number": null, "onset_of_direct_absorption_at_1_per_μm_eV": 2.06, "onset_above_band_gap_eV": 0.12, "onset_of_direct_absorption_at_10_per_μm_eV": 2.06, "direct_absorption_at_589_nm_per_μm": 42, "efficiency_of_an_ideal_solar_cell_0.5_μm_thick_by_direct_absorption_percent": 20.1}, "structure": {"cell": {"a": 8.242, "b": 8.695, "c": 10.373, "beta": 113.68}, "sites": [["Ag", "8f", 0.2042, 0.0612, 0.4887], ["V", "8f", 0.214, 0.2753, 0.7827], ["O", "4e", 0, 0.65, 0.25], ["O", "8f", 0.1344, 0.1038, 0.1061], ["O", "8f", 0.2345, 0.1014, 0.8523], ["O", "8f", 0.2409, 0.2558, 0.6241]], "relaxed_in": "r²SCAN", "starting_structure": "a guess, made by putting other elements into another crystal's structure, and relaxing or resizing it with learned potentials"}, "ground_state": {"method": "r²SCAN", "program": "dft", "energy_above_hull_meV_per_atom": 53, "magnetic_order": "antiferromagnetic"}, "notes_on_the_results": {"notes": ["Every transition is moved up by 1.40 eV, which makes the least direct gap 2.06 eV, as in HSE06. The band gap in HSE06 is 1.94 eV, and without phonons nothing is absorbed between the two.", "The transition across r²SCAN's least direct gap, at a point near k = (0.59, 0, −0.63), is forbidden or nearly so: its Kane energy 2|p|²/m is under 0.01 eV. No transition at that point up to 3.0 eV higher has a mean Kane energy of 1 eV. But absorption is strong just above that gap, so the transition across the least direct gap doesn't describe the edge.", "The polarisations' onsets lie close together: their spread, from where one reaches 1 per μm to where all do, is 0.01 eV.", "Up to 9 eV, the mean ε₂, smoothed by 0.1 eV, has peaks of 14 at 2.2 eV, 3.7 at 4.4 eV and 5.1 at 6.2 eV.", "Light of 589 nm lies above the direct gap, so the index there is the real part of a complex one, which we haven't tested and which can change fast with the wavelength. The mean index doesn't rise from 656 nm to 486, where it is 3.33 and 1.16, so it has no Abbe number.", "The mean indices, the absorption, its onsets and the efficiency are from n and k averaged over the three principal polarisations, whose permittivities are the eigenvalues of the complex tensor. The electronic permittivity is the mean of those eigenvalues in the static limit, and so needn't be the mean index squared. At 589 nm the three polarisations have indices of 2.16, 4.47 and 5.94, and coefficients 4πk/λ of 2.1, 24 and 100 per μm. Where the polarisations differ much, a real film or powder can be far from their mean, depending on its grains' size and orientation.", "Sunlight (AM1.5G) offers 16.0 mA/cm² above the band gap of 1.94 eV, of which a film 500 nm thick on a mirror, with no reflection at its front, absorbs 13.4 by direct transitions. With only the radiative loss of a perfect absorber with that gap, a film's efficiency would be 20.1%. That is as uncertain as the absorption near the edge.", "At photon energies where a polarisation has a negative ε₁ and an ε₂ under 0.05, it reflects light and hardly absorbs it, so its k counts as zero in the absorption, the onsets and the efficiency.", "The shift exceeds the gap that it corrects, so the strength of the absorption near the edge is uncertain. Where that absorption is strong, the index is uncertain too, even at long wavelengths. In a magnet one shift for all transitions is crude, and those within an ion's own shell, which colour many such crystals, are missing.", "The remaining notes are on the crystal's structure and ground state.", "Without a U, the gap in r²SCAN of a compound with moments on an open d shell can be several times too narrow."]}, "run_times": {"this_property": ["HSE06 single point with band energies (22 atoms, 30 k-points, bands at 8 k-points, spin-polarised): 58 s on 16 vCPUs (AMD EPYC).", "r²SCAN single point with independent-particle optics (22 atoms, 120 k-points, 60-point k-mesh for the optics, 197 bands, k·p interpolation between the k-points, spin-polarised): 49 s on 16 vCPUs (AMD EPYC).", "r²SCAN single point with independent-particle optics (22 atoms, 120 k-points, 1 k-point for the optics, 49 empty bands, spin-polarised): 71 s on 16 vCPUs (Intel Xeon).", "Together these used 47 vCPU-minutes."]}}